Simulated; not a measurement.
{"step": "CH3N(CH2)CCH2* → CH2CN(CH2)CH2* + H*", "face": "NiSi₂(111)", "about": "Part of a network of reactions for the thermal atomic layer deposition of NiSi2 on itself. The slab was cut from the crystal at rev-vdW-DF2's lattice (a = 5.437 Å), and is 10.9 Å thick, with its lowest 50% of atoms held and Si outermost. In rev-vdW-DF2 it had the lowest surface energy of 18 endings of 9 low-index faces that aren't polar, each in its smallest cell, at chemical potentials midway between those of the film's equilibria with its two neighbouring solids. In rev-vdW-DF2's tests of this slab with Cl, CO and an adatom, a finer k-mesh than the energies' moved an energy of adsorption by up to 0.02 eV (2.5%), a wider cell (where the site was the same) by 0.009 eV (1.1%), and more held layers by 0.01 eV (1.2%), where the percentages are of those energies' mean size.", "method": "Plane-wave PAW DFT in our DFT code. rev-vdW-DF2 made the structures and vibrations, from starts that learned potentials proposed, and r²SCAN+rVV10, optB88-vdW and RPBE are single points on those structures. optB88-vdW is close kin to rev-vdW-DF2, so their agreement shows little, and RPBE has no dispersion, so it binds large fragments too weakly. A star marks what is adsorbed. Each fragment is alone in its cell on a clean face, where a film that grows is crowded and rough. Energies are electronic, with no zero-point energy unless they say so. The slab is Ni36Si72, with its lowest 54 atoms held, in a cell of 1.15 nm² by 27.5 Å, with a dipole correction. Its k-mesh is 2×2 shifted for structures and 3×3 shifted for energies, which are extrapolated from a Gaussian smearing of 0.2 eV. Each energy had a search for lower electronic states. rev-vdW-DF2's also tested for a magnet, and the other methods have spin only where it found one. Wavenumbers are with the slab held still, so by the reduced mass the stretch of a bond to one of its atoms is too low, by up to about half where that atom is much the lighter. Reactants and products are each at their lowest found, and apart, from runs that aren't among those timed here. Atoms count as bonded within 1.22 times the sum of their covalent radii plus 0.1 Å, and hollows of different stacking aren't told apart.", "search": "The learned potential PET-MAD began 18 scans and 40 guesses with the bonds half made, and refined the lowest, which it also tried at 24 other places. Another learned potential climbed from 32 copies of the lowest tops. DFT tried 1 of the lowest paths, and a lower one may exist. Moves between sites and conformers are taken to be faster than the step. One calculator jumped between all these structures, which is the likely cause of any warning on its trajectory's energy.", "known_errors": ["Against 15 barriers of small molecules on Ru, Rh, Ir and NiAl, derived from measurements (three are those of functionals that match molecular beams, one of them RPBE), the mean absolute error was 0.41 eV (46% of the mean size) in rev-vdW-DF2, 0.50 (55%) in r²SCAN+rVV10, 0.35 (39%) in optB88-vdW and 0.16 (18%) in RPBE. On average rev-vdW-DF2 put the 7 from the gas 0.56 eV (77%) too low, the 5 splittings on the surface 0.29 eV (31%) too low and the 3 recombinations 0.28 eV (22%) too high. In rev-vdW-DF2, 29 differences between them of over 0.2 eV (0.87 on average) were 58% off, and 86% had the right sign. So rev-vdW-DF2 missed our pass mark (0.2 eV and 25%, with differences under 50% off and 85% right in sign). RPBE met it. Trends between faces are barely tested. No measured case had a halogen, a precursor or a large ligand, or was on Mo or a silicide.", "A random 162 steps were searched again on PET-MAD alone, about three times as hard and from another seed. In rev-vdW-DF2 its top was over 0.1 eV lower (about 14% of a typical barrier) in 24, and that much higher in 11. Only 10 of the lower ones were converged saddles that lead to the products, and those were at most 0.5 eV lower.", "As a test of the program alone, VASP made r²SCAN+rVV10 single points on the same structures for 1099 steps of smaller fragments without spin. Its barriers differed from our DFT code's by a mean 0.004 eV (0.6% of their mean size), and by at most 0.03."], "outcome": "The top is a saddle that was converged on DFT's forces, with a negative curvature along its mode. DFT relaxations from its two sides gave the structures before and after it. Those could stop at 0.05 eV/Å, so either may be a shelf and no true minimum.", "top_above_the_reactants_eV": {"rev-vdW-DF2": 0.9, "r²SCAN+rVV10": 0.89, "optB88-vdW": 0.91, "RPBE": 1.02, "range": "0.13 eV, 14% of their mean size (0.02 eV without RPBE)"}, "reaction_energy_eV": {"rev-vdW-DF2": 0.17, "r²SCAN+rVV10": 0.11, "optB88-vdW": 0.09, "RPBE": 0.08, "range": "0.09 eV, 80% of their mean size (0.08 eV without RPBE)", "signs": "agree"}, "rates": {"about": "By transition-state theory, at kT/h over the highest in free energy of the top and the two sides, with no tunnelling, diffusion or count of equivalent paths. Where two fragments meet, a constant is per site, and is to be multiplied by both coverages. The adsorbate's atoms vibrate harmonically on a rigid slab, with imaginary modes and those under 50 cm⁻¹ raised to that, which understates the entropy of what is loosely bound.", "°C": [200, 300, 400], "forward": {"rev-vdW-DF2_zero_point_change_to_the_top_eV": -0.13, "rev-vdW-DF2_prefactor_over_the_top_at_300_°C_per_s": "1.8e+12", "log10_rate_constant_per_s": {"rev-vdW-DF2": [4.1, 5.6, 6.6], "r²SCAN+rVV10": [4.2, 5.6, 6.6], "optB88-vdW": [3.9, 5.4, 6.5], "RPBE": [2.7, 4.4, 5.6], "range": [1.5, 1.2, 1.0], "range_without_RPBE": [0.3, 0.2, 0.1]}}, "backward": {"rev-vdW-DF2_zero_point_change_to_the_top_eV": -0.05, "rev-vdW-DF2_prefactor_over_the_top_at_300_°C_per_s": "1.4e+12", "log10_rate_constant_per_s": {"rev-vdW-DF2": [4.9, 6.1, 7.0], "r²SCAN+rVV10": [4.3, 5.7, 6.6], "optB88-vdW": [3.8, 5.3, 6.3], "RPBE": [2.5, 4.2, 5.4], "range": [2.4, 1.9, 1.6], "range_without_RPBE": [1.1, 0.8, 0.7]}}}, "in_rev-vdW-DF2": {"apart": {"CH3N(CH2)CCH2*": "C to 1 Si (×2); C to 1 Ni and 1 Si", "CH2CN(CH2)CH2*": "C to 1 Si (×3)", "H*": "H to 1 Si"}, "along_the_path": {"before": {"eV_against_the_top_on_the_structures_mesh": -0.79, "parting_C9–H12_Å": 1.11, "bonded": "C to 1 Si (×2); C to 1 Ni and 1 Si"}, "top": {"eV_against_the_top_on_the_structures_mesh": 0.0, "parting_C9–H12_Å": 1.77, "bonded": "C to 1 Si (×2); C to 1 Ni and 1 Si; H to 1 Si"}, "after": {"eV_against_the_top_on_the_structures_mesh": -0.12, "parting_C9–H12_Å": 2.54, "bonded": "C to 1 Si (×2); C to 1 Ni and 1 Si; H to 1 Si"}}, "at_the_top": {"bonds_to_the_slab_Å": {"C1–Si(s)": [1.97], "C4–Si(s)": [1.89], "C4–Ni(s)": [2.11], "C6–Si(s)": [1.94], "H12–Si(s)": [1.59]}, "own_bonds_Å": {"C1–C4": 1.53, "C4–N5": 1.46, "N5–C6": 1.47, "N5–C9": 1.33}, "bader_charge_e": -2.11, "bader_charges_e": {"C1": -0.56, "C4": -0.48, "N5": -1.11, "C6": -0.28, "C9": 0.52}, "work_function_eV": {"clean": 4.74, "with_it": 3.81}, "d_band_centre_of_the_bonded_atoms_when_clean_eV": -2.67, "largest_move_of_a_slab_atom_Å": 0.14, "wavenumbers_cm-1": "565i 140 184 237 285 296 377 423 488 523 555 584 614 632 731 801 845 870 945 1007 1079 1105 1120 1134 1242 1367 1367 1401 1448 1579 2901 2943 2977 3019 3052 3169", "structure_Å": "C1 0.00 0.00 1.65; H2 0.68 0.15 2.50; H3 -1.00 0.36 1.96; C4 -0.03 -1.45 1.17; N5 0.82 -2.33 1.96; C6 2.26 -2.06 1.82; H7 2.48 -1.03 2.12; H8 2.85 -2.75 2.43; C9 0.40 -3.45 2.54; H10 1.10 -3.97 3.19; H11 -0.67 -3.60 2.65; H12 0.50 -4.92 1.53; Si(s) 0.49 1.03 0.05; Ni(s) 0.60 -1.22 -0.82; Si(s) -1.38 -2.21 0.08; Si(s) 2.57 -2.24 -0.08; Si(s) 0.55 -5.49 0.05"}}, "run_times": ["a search for a fragment's poses with the learned potential PET-MAD (120 atoms): 2,517 s on 16 vCPUs (Intel Xeon).", "a search for a step's saddles with the learned potential PET-MAD (120 atoms): 2,347 s on 16 vCPUs (Intel Xeon).", "rev-vdW-DF2 search for a saddle and its ends in our DFT code, with the learned potential PET-MAD choosing the steps (120 atoms): 445 s on 16 vCPUs (Intel Xeon).", "rev-vdW-DF2 relaxation of a slab in our DFT code (108 atoms): 33 s on 16 vCPUs (AMD EPYC).", "rev-vdW-DF2 single point on a slab in our DFT code, with a search for lower electronic states, 3 runs (108 to 120 atoms): 26 to 522 s each on 16 vCPUs (AMD EPYC, Intel Xeon).", "r²SCAN+rVV10 single point on a slab in our DFT code, with a search for lower electronic states, 2 runs (108 to 120 atoms): 128 to 254 s each on 16 vCPUs (AMD EPYC, Intel Xeon).", "optB88-vdW single point on a slab in our DFT code, with a search for lower electronic states, 2 runs (108 to 120 atoms): 47 to 78 s each on 16 vCPUs (AMD EPYC, Intel Xeon).", "RPBE single point on a slab in our DFT code, with a search for lower electronic states, 2 runs (108 to 120 atoms): 45 to 47 s each on 16 vCPUs (AMD EPYC).", "searches for saddles and their ends with a learned potential, and not DFT (120 atoms): 15 s on one shared H100.", "rev-vdW-DF2 force constants of an adsorbate by finite differences in our DFT code, 2 runs (120 atoms): 834 to 2,806 s each on 16 vCPUs (Intel Xeon)."]}